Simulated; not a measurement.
{"material": "P6₃mc AlN(10-10) on Fm-3m Cu(100)", "what": "A dielectric film's permittivity, and the inverse capacitance of its ideal interface, calculated in r²SCAN+rVV10", "check_against_measurements": "The interface capacitance from this method failed its check against measurements, so it is only an ideal, abrupt interface's and shouldn't be taken for a real device's. On six measured capacitors it did worse than guessing, being about 60 m²/F too low for two of amorphous Al₂O₃, for which sapphire stood in, and from 7 too low to 9 too high for the others. The permittivities were far better than guessing, but also missed the bars that were set beforehand: the static one through a few crystals with soft modes, and the electronic one narrowly.", "cell": {"method": "Both lattices are from r²SCAN+rVV10 in VASP, and the electrode is strained to fit the film. This is the pair's smallest fit, whose faces needn't be those that would grow. The learned potential PET-MAD, with D3's dispersion, relaxed 32 placings and chose the endings and how the two lie. r²SCAN+rVV10 in our DFT code then relaxed the stack to 0.01 eV/Å, within any symmetry that it nearly had, and with the electrode's last 3 Å held where that potential left it. The DFT runs have no spin. It wasn't searched for unstable modes, and nothing tests whether the two would react.", "film": {"bulk_lattice_lengths_A": [3.102, 3.102, 4.972], "atoms": 96, "thickness_between_outer_atoms_A": 19.7, "plane_at_the_interface_before_relaxing": "3 Al and 3 N"}, "electrode": {"bulk_lattice_lengths_A": [3.569, 3.569, 3.569], "atoms": 42, "thickness_between_outer_atoms_A": 8.8, "plane_at_the_interface_before_relaxing": "7 Cu", "strain_in_the_plane": "+4.3% and −0.6%"}, "shortest_distance_across": "1.98 Å, from the electrode's Cu to the film's N"}, "definitions": "The permittivity is along the film's normal. For a film of thickness t, 1/C per area is t/(ε ε₀) plus this one interface's inverse capacitance, and a capacitor's other interface adds its own. t counts from where the film would begin if all its atoms had the density of its middle, and each Å by which that plane is moved into the film adds 11.29/ε m²/F. A negative value only means that the film acts thinner than t. The added oxide thickness is the same quantity in Å of SiO₂. The electrode's imperfect screening is included. A small part of that, the Fermi level's rise within its bands, was worked out from its levels outside the program. Here t counts from 0.92 Å above the electrode's highest atom. Our DFT code's own output counts t from the input's dielectric_boundary, midway between the two sides, and lacks that small part, so it prints another value.", "with_relaxed_ions": {"method": "r²SCAN+rVV10, on 5×4 k-points with 0.15 eV of Gaussian smearing. A charged sheet over the film draws in 3×10¹² electrons per cm², and the values come from a straight line through the potential's change in the film. The ions relax in its field, at 0 K, with the film free along its normal and in shear but clamped in its plane. Constant forces cancel those that the first relaxation left.", "program": "Our DFT code (PAW, 500 eV)", "known_error": "The permittivity was a median of 4% from measurements at room temperature, on 39 crystals, but four of the five measured above 30 came out 18 to 110% too high. The inverse capacitance failed its check, and in trials on about 40 stacks a thicker film, a tighter relaxation or an electrode's finer k-mesh moved it by up to 0.8 m²/F, but for one that then fell into another structure.", "errors_from_the_lines_bend_and_any_leak_alone": {"permittivity": 0.07, "inverse_capacitance_m2_per_F": 0.1}, "static_permittivity": 7.89, "inverse_interface_capacitance_m2_per_F": -1.5, "added_oxide_thickness_A": -0.5}, "with_frozen_ions": {"method": "r²SCAN+rVV10, on 5×4 k-points with 0.15 eV of Gaussian smearing. A charged sheet over the film draws in 3×10¹² electrons per cm², and the values come from a straight line through the potential's change in the film. The ions are frozen.", "program": "Our DFT code (PAW, 500 eV)", "known_error": "The permittivity was 5% too high on average, against 36 measured crystals. This inverse capacitance wasn't compared with measurements. A k-mesh twice as fine moved it by up to 0.3 m²/F on ten electrodes. VASP repeated it within 0.5 on five of the six stacks that had a value in both codes.", "errors_from_the_lines_bend_and_any_leak_alone": {"permittivity": 0.02, "inverse_capacitance_m2_per_F": 0.2}, "electronic_permittivity": 4.2, "inverse_interface_capacitance_m2_per_F": -1.7, "added_oxide_thickness_A": -0.6}, "bulk_crystal": {"method": "The dielectric response of the film's bulk crystal in r²SCAN+rVV10, along the film's normal, at 0 K and in a fixed cell", "program": "our DFT code", "known_error": "Against measurements, the electronic value was 5% too high on average (41 crystals). The static one was a median of 5% off (43), but up to 60% too high where a mode is soft, and over three times too high in rutile.", "pressure_at_this_lattice_GPa": 0.3, "static_permittivity": 7.74, "electronic_permittivity": 4.19}, "structure": {"about": "As relaxed above. The first 96 atoms are the film's.", "cell_in_the_plane_A": [[3.102, 4.972], [-6.203, 4.972]], "symbols": "Al N Al N Al N Al N Al N Al N Al N Al N Al N Al N Al N Al N Al N Al N Al N Al N Al N Al N Al N Al N Al N Al N Al N Al N Al N Al N Al N Al N Al N Al N Al N Al N Al N Al N Al N Al N Al N Al N Al N Al N Al N Al N Al N Al N Al N Al N Al N Al N Cu Cu Cu Cu Cu Cu Cu Cu Cu Cu Cu Cu Cu Cu Cu Cu Cu Cu Cu Cu Cu Cu Cu Cu Cu Cu Cu Cu Cu Cu Cu Cu Cu Cu Cu Cu Cu Cu Cu Cu Cu Cu", "positions_A": "-4.61 4.79 36.08; -1.51 8.01 36.27; -3.06 7.43 35.51; -3.06 5.53 35.43; -3.06 4.90 33.60; -3.06 3.02 33.63; -1.51 7.41 32.75; -1.51 5.51 32.74; -4.61 4.91 30.94; -1.51 7.99 30.95; -3.06 7.40 30.05; -3.06 5.50 30.05; -3.06 4.91 28.26; -3.06 3.01 28.26; -1.51 7.40 27.36; -1.51 5.50 27.36; -4.61 4.91 25.57; -1.51 7.99 25.57; -3.06 7.40 24.67; -3.06 5.50 24.67; -3.06 4.91 22.88; -3.06 3.01 22.88; -1.51 7.39 21.99; -1.51 5.50 21.98; -4.61 4.91 20.18; -1.51 7.98 20.20; -3.05 7.39 19.31; -3.06 5.50 19.29; -3.07 4.92 17.47; -3.05 3.03 17.51; -1.49 7.36 16.65; -1.51 5.51 16.67; 1.60 4.79 36.08; 1.60 3.04 36.27; 0.04 2.46 35.51; 0.04 0.56 35.43; -3.06 9.87 33.60; -3.06 7.99 33.63; 1.60 2.44 32.75; -4.61 5.51 32.74; 1.60 4.91 30.94; 1.60 3.02 30.95; 0.04 2.43 30.05; 0.04 0.53 30.05; -3.06 9.88 28.26; -3.06 7.99 28.26; -4.61 7.40 27.36; -4.61 5.50 27.36; 1.60 4.91 25.57; 1.60 3.01 25.57; 0.05 2.43 24.67; 0.05 0.53 24.67; -3.06 9.88 22.88; -3.06 7.98 22.88; -4.61 7.39 21.99; -4.61 5.50 21.98; 1.60 4.91 20.19; 1.60 3.01 20.19; 0.05 2.42 19.31; 0.04 0.53 19.29; -6.15 4.93 17.47; -3.04 8.01 17.52; -4.59 7.42 16.65; -4.61 5.56 16.65; -1.51 4.79 36.08; -1.51 3.04 36.27; -3.06 2.46 35.51; 0.04 5.53 35.43; 0.04 4.90 33.60; 0.04 3.02 33.63; -1.51 2.44 32.75; 1.60 5.51 32.74; -1.51 4.91 30.94; -1.51 3.02 30.95; 0.04 7.40 30.05; 0.04 5.50 30.05; 0.04 4.91 28.26; 0.05 3.01 28.26; -1.51 2.43 27.36; 1.60 5.50 27.36; -1.51 4.91 25.57; -1.51 3.01 25.57; 0.05 7.40 24.67; 0.05 5.50 24.67; 0.05 4.91 22.88; 0.05 3.01 22.88; -1.50 2.42 21.99; 1.60 5.50 21.98; -1.51 4.91 20.18; -1.50 3.01 20.19; 0.05 7.39 19.31; 0.05 5.50 19.29; 0.05 4.92 17.47; 0.05 3.03 17.52; -1.49 2.40 16.67; 1.59 5.49 16.59; -0.62 1.26 6.00; 2.04 4.46 7.67; -0.62 1.25 9.41; 2.03 4.45 11.14; -0.58 1.23 12.88; 1.92 4.46 14.79; -1.95 3.39 6.00; 0.71 6.59 7.67; -1.95 3.39 9.41; 0.73 6.60 11.15; -1.93 3.43 12.88; 0.74 6.62 14.49; 0.27 4.81 6.00; -0.17 3.03 7.67; 0.27 4.82 9.41; -0.17 3.03 11.13; 0.26 4.82 12.86; -0.18 3.02 14.53; -3.28 5.52 6.00; -3.72 3.75 7.67; -3.28 5.52 9.41; -3.73 3.74 11.15; -3.27 5.51 12.86; -3.75 3.67 14.53; -1.06 6.94 6.00; -1.50 5.17 7.67; -1.06 6.94 9.41; -1.51 5.16 11.13; -1.08 6.90 12.86; -1.53 5.16 14.73; 1.60 2.68 6.00; -5.05 5.88 7.67; 1.60 2.68 9.40; -5.04 5.89 11.14; 1.58 2.69 12.90; -4.95 5.82 14.69; -2.39 9.07 6.00; -2.83 7.30 7.67; -2.39 9.08 9.41; -2.84 7.31 11.14; -2.41 9.12 12.87; -2.84 7.38 14.48"}, "run_times": ["structure search with the learned potential PET-MAD and D3 (138 atoms): 266 s on 16 vCPUs (Intel Xeon).", "r²SCAN+rVV10 relaxation of the stack in our DFT code (138 atoms): 940 s on 16 vCPUs (AMD EPYC).", "r²SCAN+rVV10 gating of the stack with frozen ions in our DFT code (138 atoms): 953 s on 16 vCPUs (AMD EPYC).", "r²SCAN+rVV10 gating of the stack with relaxed ions in our DFT code (138 atoms): 1,822 s on 32 vCPUs (AMD EPYC).", "r²SCAN+rVV10 dielectric response of the bulk crystal in our DFT code (4 atoms): 18 s on 16 vCPUs (AMD EPYC)."]}